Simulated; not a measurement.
{"material": "amorphous SiO₂/largely crystalline HfO₂ with an oxide layer of 75% Y and 25% P", "family": "dipole layers between amorphous silica and largely crystalline hafnia", "design": {"dopant": "P", "codopant": "Y", "share": 75}, "added_cations_1e14_per_cm2": {"P": 1.81, "Y": 5.44}, "method": "Learned potentials made this structure. NEP89 quenched the two films, and PET-MAD relaxed them, and then, with every mass set to 25 u, melted the middle of the stack at 5000 K, held it at 3200 K for 4.5 ps, cooled it to 1400 K in 9 ps and then to 100 K, and relaxed it. r²SCAN at 500 eV (PAW, Γ point, dipole correction) then relaxed it for up to 12 steps, towards 0.12 eV/Å. Atoms tagged 0 stayed where the potentials put them, and those tagged 2 moved as one body. The undoped stacks' and crystalline oxides' values were calculated beforehand in the DFT code, with the same PAW files. A threshold shift is the vacuum step of a blank, which is the same stack with a layer of HfO₂, less this stack's. In trials with P alone, no chain of bonds joined the silica to the hafnia in 3 of 16 cells. The shift of such a cell is that of two separate faces with the oxide between them, and not of a bonded gate stack.", "check_against_measurements": "This method missed its check: for six elements, differences between mean shifts were 0.32 V off, where 0.25 was allowed and predicting no change gives 0.44. That supports a large change's direction, and not its size. The other quantities are unchecked. No measured shift was compared for P. Measured with Y alone, in other stacks: −0.14 V for 0.1 nm of its oxide, and −0.22 V for 0.7 nm (Zheng et al., IEEE Transactions on Electron Devices, 2022).", "limits": "There is no silicon channel, gate metal or fixed charge, and the layer was put at the interface by hand. The potentials have no explicit long-range electrostatics. PET-MAD's energies favour large dipoles more than r²SCAN's do, so it probably exaggerates differences between layers. The slab's free faces can set its gap. The melt's height is fixed by an assumed volume for each oxide, which the added thickness mostly repeats.", "note": "This is one small glass. Its step scatters from glass to glass by 0.6 to 1.2 V, depending on the layer, so only the mean of many is a prediction. A state's shares are as the DFT code divides it among the atoms, and another division would give other shares.", "zero_of_the_shifts": "The blank only adds HfO₂ to HfO₂, which should shift nothing, yet its vacuum step lies 0.26 ± 0.05 V from that of the stack with no layer, for an unknown cause. So the zero of these shifts is unsure by about that much, and those from the blank were mostly more negative than the measured ones.", "threshold_shift_of_all_cells_V": {"mean": -0.339, "standard_error": 0.076, "cells": 128, "mean_from_the_stack_with_no_layer": -0.074}, "r2SCAN": {"vacuum_step_hafnia_less_silica_eV": -1.704, "slab_gap_eV": 4.011, "highest_filled_state_shares": {"O": 0.96, "Si": 0.03, "Hf": 0.0, "Y": 0.01, "P": 0.0}, "lowest_empty_state_shares": {"O": 0.38, "Si": 0.01, "Hf": 0.59, "Y": 0.01, "P": 0.0}, "threshold_shift_V": -0.681, "largest_force_left_eV_per_angstrom": 0.086, "dopants": {"P": {"effective_coordination_number": 3.92, "oxygen_bond_angstrom": 1.538, "share_of_its_oxygens_on_Si": 0.12, "share_of_its_oxygens_on_Hf": 0.25}, "Y": {"effective_coordination_number": 5.09, "oxygen_bond_angstrom": 2.254, "share_of_its_oxygens_on_Si": 0.38, "share_of_its_oxygens_on_Hf": 0.46}}, "Si_O_Si_bridges": 40, "oxygens_on_one_Si": 16, "O_O_bonds": 0}, "structure_from_the_learned_potentials": {"cell_angstrom": [10.5, 10.5, 30.0], "elements": "O Si Si Si O O O Si O O O Si Si O Si O Si Si Si O Si O O Si O O O Si Si O O O O O Si O O Si O O Si O O O O Si O O Si O O O O Si O Si O O O Si Si O O Si O O O O O O O O Hf O O Hf O O O O Hf O O Hf Hf O Hf O O O Hf O Hf O O O O O Hf O Hf O O O Hf O O Hf O O Hf Hf O O Hf O O O O Hf Hf O O O O Hf O Hf O O Hf O O O Hf O O O Hf O Hf O O Hf Y Y O O O P O O O O O O O Y Y O Y O O P O Y", "tags": "1110001111100100011011100101100111000101100000110010101100000111001000012121221112122112221111122121211122121111212222112211112222121122222211211111111111111111111111", "positions_angstrom": [[4.993, 2.481, 17.208], [3.508, 2.907, 11.439], [6.583, 7.15, 9.503], [1.159, 3.825, 6.282], [6.919, 7.622, 6.298], [6.469, 1.469, 6.519], [10.164, 3.874, 10.081], [9.527, 2.567, 10.841], [1.979, 0.021, 13.284], [7.812, 10.404, 11.588], [3.899, 9.603, 11.56], [8.874, 3.632, 6.608], [10.361, 4.846, 8.783], [8.952, 2.807, 15.009], [3.841, 4.795, 6.086], [1.033, 4.197, 7.869], [7.846, 0.888, 7.197], [7.308, 0.792, 10.341], [4.177, 0.147, 10.31], [4.77, 3.497, 5.687], [7.942, 5.902, 11.926], [10.089, 1.122, 10.37], [3.612, 7.782, 14.979], [8.081, 8.376, 7.182], [1.217, 0.791, 8.519], [7.374, 7.35, 12.561], [1.856, 8.238, 7.7], [3.163, 7.064, 13.607], [0.524, 10.47, 9.72], [8.982, 2.022, 6.901], [10.392, 9.069, 9.151], [2.722, 5.537, 13.758], [5.751, 7.976, 10.667], [2.118, 3.443, 11.997], [2.26, 1.358, 7.416], [3.602, 4.779, 7.685], [3.718, 9.927, 8.909], [1.971, 0.658, 14.754], [2.317, 4.683, 5.494], [7.856, 2.345, 10.748], [4.342, 2.456, 18.648], [7.567, 8.204, 8.741], [1.594, 2.268, 6.267], [10.159, 4.002, 5.656], [4.715, 6.122, 5.764], [6.066, 3.047, 6.57], [5.09, 10.051, 16.499], [5.695, 0.663, 10.258], [0.318, 7.854, 8.175], [0.245, 6.421, 8.949], [1.432, 9.83, 10.88], [8.157, 9.908, 6.64], [2.197, 7.976, 12.682], [4.162, 3.597, 8.627], [9.677, 2.847, 12.415], [5.803, 7.849, 12.299], [7.372, 3.883, 6.046], [3.384, 2.216, 8.228], [7.768, 0.681, 8.782], [3.17, 9.232, 7.533], [5.41, 7.195, 6.774], [4.024, 3.883, 10.188], [7.434, 6.026, 10.332], [2.368, 9.498, 12.127], [5.585, 6.609, 8.289], [2.811, 0.039, 6.64], [3.298, 1.425, 10.767], [9.612, 7.793, 7.054], [8.996, 4.578, 7.93], [4.389, 8.449, 6.842], [5.712, 3.369, 8.142], [5.756, 8.838, 13.597], [4.199, 0.096, 24.078], [6.0, 7.878, 17.819], [5.672, 0.097, 22.693], [2.78, 7.338, 20.267], [2.907, 8.854, 24.45], [8.192, 7.095, 22.498], [9.768, 9.564, 17.876], [1.693, 0.07, 18.632], [2.68, 0.093, 20.338], [8.195, 3.596, 22.5], [6.778, 8.785, 20.695], [4.199, 3.597, 24.08], [6.784, 5.349, 22.984], [4.34, 5.983, 20.159], [3.44, 4.196, 20.531], [5.667, 7.098, 22.691], [0.1, 1.846, 24.501], [0.1, 8.848, 24.503], [8.3, 8.392, 17.451], [6.096, 3.301, 15.047], [7.452, 3.596, 19.791], [9.462, 3.913, 19.789], [6.993, 5.31, 20.893], [2.946, 0.098, 22.492], [5.347, 8.845, 24.506], [7.587, 2.993, 17.917], [9.451, 3.596, 24.081], [6.641, 0.871, 14.171], [1.533, 5.351, 22.979], [6.493, 5.231, 18.43], [1.856, 1.851, 20.822], [7.326, 10.128, 18.458], [1.537, 1.848, 22.977], [0.415, 7.1, 22.688], [5.757, 5.967, 15.572], [6.787, 1.847, 22.986], [7.067, 1.777, 20.75], [9.718, 0.782, 20.048], [5.243, 1.4, 15.466], [5.397, 9.741, 18.43], [5.671, 3.598, 22.694], [1.751, 5.429, 20.712], [1.536, 8.849, 22.976], [0.42, 0.098, 22.687], [0.098, 5.348, 24.503], [5.345, 5.348, 24.506], [8.401, 7.118, 19.05], [6.444, 6.806, 19.75], [9.449, 7.097, 24.08], [8.197, 0.091, 22.5], [5.132, 3.288, 19.819], [1.665, 10.01, 15.847], [7.509, 8.513, 15.621], [8.01, 0.089, 20.383], [2.944, 3.599, 22.496], [9.454, 0.094, 24.08], [8.158, 5.349, 24.454], [8.16, 1.849, 24.455], [1.052, 9.065, 17.475], [2.904, 5.353, 24.45], [9.356, 0.322, 14.93], [1.553, 7.43, 18.698], [6.785, 8.847, 22.984], [2.94, 7.106, 22.494], [0.419, 3.599, 22.688], [2.908, 1.85, 24.449], [4.196, 7.099, 24.079], [5.348, 1.847, 24.506], [6.915, 4.38, 16.672], [4.014, 8.854, 19.686], [8.158, 8.846, 24.456], [5.531, 7.93, 15.61], [10.239, 5.906, 19.529], [4.936, 4.721, 13.724], [4.711, 2.942, 12.545], [7.011, 4.781, 12.694], [0.208, 5.452, 15.061], [9.873, 1.668, 15.458], [2.885, 3.218, 18.823], [9.492, 5.736, 12.192], [4.616, 6.777, 12.71], [10.088, 7.376, 16.642], [8.499, 5.542, 16.292], [1.687, 8.914, 20.927], [3.387, 1.412, 14.943], [0.328, 2.164, 18.982], [7.553, 2.677, 13.212], [0.127, 5.109, 17.567], [0.611, 4.514, 13.07], [10.166, 1.734, 16.946], [0.814, 1.862, 14.764], [10.033, 5.816, 16.34], [4.316, 0.9, 19.211], [7.888, 9.666, 13.667]]}, "structure_after_r2SCAN": {"cell_angstrom": [10.5, 10.5, 30.0], "elements": "O Si Si Si O O O Si O O O Si Si O Si O Si Si Si O Si O O Si O O O Si Si O O O O O Si O O Si O O Si O O O O Si O O Si O O O O Si O Si O O O Si Si O O Si O O O O O O O O Hf O O Hf O O O O Hf O O Hf Hf O Hf O O O Hf O Hf O O O O O Hf O Hf O O O Hf O O Hf O O Hf Hf O O Hf O O O O Hf Hf O O O O Hf O Hf O O Hf O O O Hf O O O Hf O Hf O O Hf Y Y O O O P O O O O O O O Y Y O Y O O P O Y", "tags": "1110001111100100011011100101100111000101100000110010101100000111001000012121221112122112221111122121211122121111212222112211112222121122222211211111111111111111111111", "positions_angstrom": [[4.949, 2.704, 17.0], [3.496, 2.925, 11.437], [6.556, 7.183, 9.484], [1.159, 3.825, 6.282], [6.919, 7.622, 6.298], [6.469, 1.469, 6.519], [10.174, 3.879, 10.08], [9.497, 2.576, 10.801], [1.929, 0.244, 13.145], [7.772, 10.412, 11.501], [3.876, 9.66, 11.558], [8.874, 3.632, 6.608], [10.361, 4.846, 8.783], [8.902, 3.15, 14.877], [3.841, 4.795, 6.086], [1.033, 4.197, 7.869], [7.846, 0.888, 7.197], [7.26, 0.836, 10.301], [4.146, 0.189, 10.288], [4.77, 3.497, 5.687], [7.86, 5.982, 11.896], [10.054, 1.134, 10.336], [3.524, 7.942, 14.949], [8.081, 8.376, 7.182], [1.217, 0.791, 8.519], [7.293, 7.428, 12.521], [1.856, 8.238, 7.7], [3.072, 7.193, 13.593], [0.492, 10.482, 9.694], [8.982, 2.022, 6.901], [10.392, 9.069, 9.151], [2.665, 5.658, 13.733], [5.702, 8.034, 10.608], [2.14, 3.503, 12.036], [2.26, 1.358, 7.416], [3.602, 4.779, 7.685], [3.718, 9.927, 8.909], [1.872, 0.938, 14.584], [2.317, 4.683, 5.494], [7.822, 2.384, 10.692], [4.257, 2.742, 18.414], [7.567, 8.204, 8.741], [1.594, 2.268, 6.267], [10.159, 4.002, 5.656], [4.715, 6.122, 5.764], [6.066, 3.047, 6.57], [5.003, 10.292, 16.314], [5.65, 0.738, 10.22], [0.318, 7.854, 8.175], [0.245, 6.421, 8.949], [1.419, 9.861, 10.835], [8.157, 9.908, 6.64], [2.089, 8.127, 12.713], [4.162, 3.597, 8.627], [9.625, 2.85, 12.369], [5.734, 7.96, 12.239], [7.372, 3.883, 6.046], [3.384, 2.216, 8.228], [7.768, 0.681, 8.782], [3.17, 9.232, 7.533], [5.41, 7.195, 6.774], [4.014, 3.894, 10.187], [7.406, 6.068, 10.301], [2.332, 9.611, 12.1], [5.585, 6.609, 8.289], [2.811, 0.039, 6.64], [3.253, 1.455, 10.758], [9.612, 7.793, 7.054], [8.996, 4.578, 7.93], [4.389, 8.449, 6.842], [5.712, 3.369, 8.142], [5.704, 8.989, 13.502], [4.086, 0.435, 23.813], [5.879, 8.146, 17.64], [5.558, 0.436, 22.428], [2.684, 7.658, 20.03], [2.794, 9.193, 24.185], [8.078, 7.434, 22.234], [9.689, 9.843, 17.775], [1.591, 0.415, 18.402], [2.576, 0.424, 20.081], [8.082, 3.935, 22.235], [6.622, 9.126, 20.412], [4.086, 3.936, 23.816], [6.67, 5.688, 22.719], [4.22, 6.277, 19.887], [3.298, 4.482, 20.254], [5.553, 7.437, 22.426], [-0.013, 2.185, 24.236], [-0.013, 9.187, 24.238], [8.215, 8.701, 17.304], [6.064, 3.48, 14.9], [7.368, 3.926, 19.568], [9.365, 4.296, 19.573], [6.864, 5.625, 20.664], [2.833, 0.436, 22.227], [5.234, 9.184, 24.241], [7.563, 3.243, 17.729], [9.338, 3.935, 23.816], [6.577, 1.034, 14.027], [1.42, 5.69, 22.714], [6.465, 5.495, 18.209], [1.785, 2.221, 20.565], [7.242, 10.44, 18.207], [1.423, 2.188, 22.712], [0.302, 7.439, 22.423], [5.699, 6.147, 15.411], [6.673, 2.186, 22.721], [6.95, 2.098, 20.5], [9.614, 1.212, 19.817], [5.151, 1.609, 15.261], [5.313, 10.04, 18.248], [5.558, 3.937, 22.429], [1.641, 5.744, 20.464], [1.422, 9.188, 22.711], [0.307, 0.437, 22.422], [-0.015, 5.687, 24.238], [5.232, 5.687, 24.242], [8.289, 7.423, 18.865], [6.313, 7.098, 19.515], [9.336, 7.436, 23.815], [8.084, 0.43, 22.235], [5.02, 3.606, 19.576], [1.525, 10.292, 15.656], [7.442, 8.706, 15.483], [7.936, 0.448, 20.115], [2.831, 3.938, 22.231], [9.341, 0.434, 23.815], [8.044, 5.688, 24.189], [8.047, 2.188, 24.19], [0.956, 9.376, 17.303], [2.791, 5.692, 24.185], [9.246, 0.643, 14.776], [1.45, 7.731, 18.479], [6.672, 9.186, 22.719], [2.826, 7.445, 22.229], [0.306, 3.938, 22.423], [2.794, 2.189, 24.184], [4.083, 7.438, 23.814], [5.235, 2.186, 24.241], [6.909, 4.611, 16.458], [3.88, 9.17, 19.44], [8.044, 9.185, 24.192], [5.459, 8.108, 15.489], [10.148, 6.264, 19.296], [4.82, 4.839, 13.617], [4.718, 2.952, 12.529], [6.864, 4.892, 12.605], [0.185, 5.785, 14.877], [9.79, 1.972, 15.297], [2.793, 3.503, 18.527], [9.392, 5.72, 12.18], [4.513, 6.934, 12.671], [10.015, 7.67, 16.476], [8.467, 5.812, 16.097], [1.571, 9.244, 20.67], [3.267, 1.694, 14.831], [0.246, 2.59, 18.758], [7.465, 2.833, 13.092], [0.089, 5.39, 17.367], [0.546, 4.52, 13.063], [10.121, 2.018, 16.767], [0.724, 2.16, 14.568], [9.99, 6.114, 16.151], [4.234, 1.2, 19.009], [7.843, 9.832, 13.582]]}, "run_times": ["melt and quench of 2 cells with the learned potential PET-MAD, 64 runs (166 atoms): 2,109 to 5,119 s each on 4 vCPUs (AMD EPYC, Intel Xeon).", "r²SCAN relaxation, 128 runs (166 atoms): 110 to 1,414 s each on 16 vCPUs (AMD EPYC, Intel Xeon).", "HSE06 single point, 4 runs (166 atoms): 738 to 1,141 s each on 16 vCPUs (Intel Xeon)."]}